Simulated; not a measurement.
{"formula": "Ca3Cu2Zn2As4", "space_group": "P-3m1", "property": "elastic stiffness", "method": {"name": "r²SCAN, from the stresses under strains of about 1% with the atoms relaxed, at 0 K", "program": "dft", "known_error": "In our tests of r²SCAN on semiconductors and insulators without moments, the bulk modulus was typically 6% from the measured one (167 crystals), and the shear modulus 4%, mostly too high (57)."}, "notes": ["The constants are the independent ones, in Voigt's notation, with x along a and y in the plane of a and b.", "The first three moduli are a polycrystal's, as Hill's means of Reuss's and Voigt's bounds, and they give the sound speeds and the Debye temperature. The hydrostatic bulk modulus is a single crystal's, in the limit of zero pressure. The minimum conductivity is Cahill's estimate of what vibrations alone would carry in the same solid fully disordered, at high temperature, and isn't the crystal's.", "An elastically stable crystal can still have unstable vibrations."], "caution": "The crystal's structure or ground state is in some doubt; see the notes after the results.", "structure": {"cell": {"a": 4.155, "c": 14.911}, "sites": [["Ca", "1a", 0, 0, 0], ["Ca", "2c", 0, 0, 0.2661], ["Cu", "2d", "1/3", "2/3", 0.1347], ["Zn", "2d", "1/3", "2/3", 0.5616], ["As", "2d", "1/3", "2/3", 0.3876], ["As", "2d", "1/3", "2/3", 0.8669]], "relaxed_in": "r²SCAN", "starting_structure": "a calculated one from the Open Quantum Materials Database"}, "values": {"bulk_modulus_GPa": 68.5, "shear_modulus_GPa": 45.0, "young_modulus_GPa": 111, "poisson_ratio": 0.23, "elastically_stable": true, "elastic_constants_GPa": {"C11": 160, "C12": 43.8, "C13": 30.8, "C33": 103, "C44": 34.3, "C14": -2.4}, "density_g_per_cm3": 5.05, "hydrostatic_bulk_modulus_GPa": 66.6, "bulk_modulus_bounds_GPa": [66.6, 70.4], "shear_modulus_bounds_GPa": [43.5, 46.5], "universal_anisotropy_index": 0.41, "bulk_over_shear_modulus": 1.52, "young_moduli_along_x_y_z_GPa": [143, 143, 93.5], "linear_compressibilities_along_x_y_z_per_TPa": [3.78, 3.78, 7.46], "longitudinal_sound_speed_km_per_s": 5.04, "transverse_sound_speed_km_per_s": 2.98, "mean_sound_speed_km_per_s": 3.31, "debye_temperature_K": 361, "minimum_lattice_thermal_conductivity_W_per_m_K": 0.82}, "ground_state": {"method": "r²SCAN", "program": "dft", "energy_above_hull_meV_per_atom": 0, "magnetic_order": "none"}, "notes_on_the_results": {"notes": ["The remaining notes are on the crystal's structure and ground state.", "In r²SCAN, a gap as narrow as this crystal's is often half the real one, or less."]}, "run_times": {"this_property": ["r²SCAN relaxation in a fixed cell for the elastic constants, 4 runs (11 atoms, 1,280 k-points): from 2.5 min (4 steps) to 3.5 min (5 steps) on 16 vCPUs (AMD EPYC), summing to 11 min."]}}